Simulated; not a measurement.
{"formula": "Ba2BiMnO6", "space_group": "Fm-3m", "property": "orbital make-up of the electronic states", "method": {"name": "r²SCAN+U (U = 1.7 eV on Mn), with Löwdin's projections of the states", "program": "our DFT code", "known_error": "In our tests on eleven compounds of Cr to Ni, VASP's U, which acts on other orbitals than our DFT code's, gave the d states 1 to 9 points more of the valence edge, in one made the lowest empty state another band's, and moved the d states' centre up by up to 0.4 eV and the anion's p down by up to 0.6 in the five where those were compared, while another choice of orbitals often changes a share by 10 to 60% of itself."}, "notes": ["Our DFT code projects the states on free atoms' orbitals, made orthogonal by Löwdin's method, and our own script averages over energy, so counts and shares are approximate.", "A shell's centre is the mean energy of the middle 80% of its filled states, over all its element's atoms, and its marks are the means around their 10% and 90% points. Its count includes its share of the bonds, so a formally empty shell has one too.", "What a shell has below the lowest energy that is counted, as in the 2s bands of N, O and F, is left out, so its count can be short.", "Energies are from the Fermi level, and states are counted down to −12 eV, or −17 for Ba 5p and Bi 6s. A shell may have gaps between its marks, so its centre is a mean and needn't be a level. Weight in a distant band can pull a mark far out, and the centre too.", "The U lowers the filled states of the shell that it acts on and raises the empty ones, so these figures depend on its size.", "Densities of states are of both spins, and are converged to about 5%, except beside narrow peaks and in dips. Those at the Fermi level are averaged over about 0.1 eV, so beside a steep edge they take in its tail.", "The rest of the states lies in shells that aren't named, such as most elements' outer s, or in no orbital, as between the atoms. Most metals' empty p shells aren't projected on, so their neighbours' counts and shares take in part of that weight.", "The empty d shell of Ba is projected on for the shares, and not for the counts.", "The d shell of Ba is wide enough to take in part of the neighbours' states, so its weight at the Fermi level can be too high.", "These states are calculated without spin–orbit coupling, which would split Ba 5p and Bi 6p.", "The remaining notes are on the crystal's structure and ground state.", "r²SCAN+U can choose the wrong magnetic order, or give one to a crystal that really has none."], "caution": "The crystal's structure or ground state is in some doubt; see the notes after the results.", "structure": {"cell": {"a": 8.247}, "sites": [["Ba", "8c", 0.25, 0.25, 0.25], ["Bi", "4a", 0, 0, 0], ["Mn", "4b", 0.5, 0.5, 0.5], ["O", "24e", 0.2608, 0, 0]], "relaxed_in": "r²SCAN+U (U = 1.7 eV on Mn)", "starting_structure": "a calculated one from the Alexandria database"}, "values": {"filled_shells": {"Ba 5p": {"electrons_per_atom": 5.9, "centre_eV": -11.39, "lower_mark_eV": -11.6, "upper_mark_eV": -10.4}, "Bi 6s": {"electrons_per_atom": 1.1, "centre_eV": -9.56, "lower_mark_eV": -10.4, "upper_mark_eV": -2.3}, "Bi 6p": {"electrons_per_atom": 1.2, "centre_eV": -5.28, "lower_mark_eV": -6.9, "upper_mark_eV": -2.5}, "Mn 3d": {"electrons_per_atom": 4.9, "centre_eV": -4.2, "lower_mark_eV": -5.7, "upper_mark_eV": -1.5}, "O 2p": {"electrons_per_atom": 5.1, "centre_eV": -2.89, "lower_mark_eV": -5.9, "upper_mark_eV": -1.5}}, "states_at_the_fermi_level_per_eV_per_atom": 0.085, "mean_states_per_eV_per_atom_in_ranges_from_the_fermi_level": {"−1.5 to 0 eV": 0.23, "−0.3 to 0 eV": 0.068, "0 to 0.3 eV": 0.095, "0 to 1.5 eV": 0.12}, "shares_at_the_fermi_level_percent": {"O 2p": 48, "Mn 3d": 24, "Bi 6s": 17, "Bi 6p": 2, "the rest": 9}, "states_at_the_fermi_level_per_eV_per_atom_of_its_element": {"Ba 5d": 0.001, "Bi 6s": 0.14, "Bi 6p": 0.015, "Mn 3d": 0.21, "O 2p": 0.068}}, "ground_state": {"method": "r²SCAN+U", "program": "our DFT code", "energy_above_hull_meV_per_atom": 52, "magnetic_order": "antiferromagnetic"}, "notes_on_the_results": {"notes": ["Within 1.5 eV of the Fermi level the density of states, per eV and atom and averaged over about 0.1 eV, is highest (1.52) at the lower end of that range. Within 1.5 eV of the Fermi level it is lowest (0.034) at +0.90 eV.", "The remaining notes are on the crystal's structure and ground state.", "The electrons with a U may settle in several states, and this is the lowest that a search found in this cell.", "The crystal comes out as a metal with its U, which suits insulators: a U favours moments, and an order of charges or orbitals that would open a gap can be missed."]}, "run_times": {"this_property": ["Our DFT code, r²SCAN+U single point with density of states, 2 runs (20 atoms, 7×7×7 k-mesh, 13×13×13 k-mesh for the density of states, spin-polarised): 1.9 to 2.2 min each on 16 vCPUs (AMD EPYC).", "Of these, the runs added for the analysis of the shells (methods run: r²SCAN+U) used 31 vCPU-minutes.", "Of these, the runs added for the analysis of the Fermi level (methods run: r²SCAN+U) used 35 vCPU-minutes.", "A calculation may also rest on runs that weren't added for it."]}}